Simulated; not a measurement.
{"formula": "CeHTe", "space_group": "P-6m2", "property": "orbital make-up of the electronic states", "method": {"name": "r²SCAN, with Löwdin's projections of the states", "program": "our DFT code", "known_error": "In our tests on 61 crystals, our DFT code and VASP agreed within 0.05 eV on a centre and 1 point on a share nine times in ten, but another choice of orbitals often changes a share by 10 to 60% of itself, and typically moves a centre by 0.1 eV, or by 0.3 for an early metal's d and 0.7 for a metal's p."}, "notes": ["Our DFT code projects the states on free atoms' orbitals, made orthogonal by Löwdin's method, and our own script averages over energy, so counts and shares are approximate.", "A shell's centre is the mean energy of the middle 80% of its filled states, over all its element's atoms, and its marks are the means around their 10% and 90% points. Its count includes its share of the bonds, so a formally empty shell has one too.", "Energies are from the valence-band top, and states are counted down to −12 eV, or −17 for Ce 5d, Te 5s and Te 5p. A shell may have gaps between its marks, so its centre is a mean and needn't be a level. Weight in a distant band can pull a mark far out, and the centre too.", "The shares of the highest filled and the lowest empty state are means over any states that are degenerate with them. Those within 0.3 eV can differ, since a flatter band nearby can outweigh that state.", "The rest of the states lies in shells that aren't named, such as most elements' outer s, or in no orbital, as between the atoms. Most metals' empty p shells aren't projected on, so their neighbours' counts and shares take in part of that weight.", "The d shell of Ce is wide enough to take in part of the neighbours' states, so its weight in the filled states can be too high.", "These states are calculated without spin–orbit coupling, which would split Ce 4f and Te 5p.", "The remaining notes are on the crystal's structure and ground state.", "r²SCAN leaves the 4f electron of trivalent Ce at the Fermi level, which can make an insulator a metal. A partly filled 4f shell has several states in r²SCAN, and a calculation can end in one that is up to 0.1 eV per atom above the lowest.", "Beside the open 4f shell of trivalent Ce, Eu or Yb, the gap in r²SCAN usually opens at the 4f levels, and was 4 to 8 times too narrow in our tests on five oxides.", "r²SCAN can choose the wrong magnetic order, or give one to a crystal that really has none."], "caution": "The crystal's structure or ground state is in some doubt; see the notes after the results.", "structure": {"cell": {"a": 4.183, "c": 4.402}, "sites": [["Ce", "1a", 0, 0, 0], ["H", "1c", "1/3", "2/3", 0], ["Te", "1f", "2/3", "1/3", 0.5]], "relaxed_in": "r²SCAN", "starting_structure": "a calculated one from the Alexandria database"}, "values": {"filled_shells": {"Ce 5d": {"electrons_per_atom": 2.0, "centre_eV": null, "lower_mark_eV": null, "upper_mark_eV": -1.8}, "Ce 4f": {"electrons_per_atom": 1.2, "centre_eV": -0.29, "lower_mark_eV": -2.1, "upper_mark_eV": -0.1}, "H 1s": {"electrons_per_atom": 1.2, "centre_eV": -3.43, "lower_mark_eV": -4.6, "upper_mark_eV": -2.1}, "Te 5s": {"electrons_per_atom": 1.6, "centre_eV": -11.03, "lower_mark_eV": -11.3, "upper_mark_eV": -10.9}, "Te 5p": {"electrons_per_atom": 4.4, "centre_eV": -2.58, "lower_mark_eV": -4.2, "upper_mark_eV": -1.6}}, "shares_within_0.3_eV_of_the_valence_band_top_percent": {"Ce 4f": 95, "Ce 5d": 3, "Te 5p": 1}, "shares_within_0.3_eV_of_the_conduction_band_bottom_percent": {"Ce 4f": 94, "Ce 5d": 5, "Te 5p": 1, "the rest": 1}, "shares_of_the_highest_filled_state_percent": {"Ce 4f": 88, "Te 5p": 6, "Ce 5d": 6}, "shares_of_the_lowest_empty_state_percent": {"Ce 4f": 57, "Ce 5d": 32, "H 1s": 4, "Te 5s": 1, "Te 5p": 1, "the rest": 5}}, "ground_state": {"method": "r²SCAN", "program": "our DFT code", "energy_above_hull_meV_per_atom": 0, "magnetic_order": "antiferromagnetic", "kind_of_order_is_decided_in_this_method": false}, "notes_on_the_results": {"notes": ["Part of Ce 5d lies far down, among the s bands, which pull its lower mark down to −7.6 eV, and can pull its centre too, which comes out at −3.01 eV, so neither is given as a value.", "The remaining notes are on the crystal's structure and ground state.", "Learned potentials relaxed some other structures of this formula and put them higher, and DFT didn't calculate them, so one may still be lower.", "The magnetic order is undecided, since the states that were compared may fill their orbitals differently."]}, "run_times": {"this_property": ["Our DFT code, r²SCAN single point with density of states (12 atoms, 112 k-points, 728-point k-mesh for the density of states, spin-polarised): 3.0 min on 16 vCPUs (Intel Xeon)."]}}